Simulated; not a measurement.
{"formula": "Ag2CdSnSeS3", "space_group": "Cm", "property": "point defect", "of": {"defect": "S vacancy", "site": ["S", "4b", 0.3681, 0.261, 0.2417]}, "method": {"name": "DD-RSH-CAM supercell at one k-point, with the atoms held where r²SCAN+rVV10 left them after a search in PBEsol, and corrected for its size", "program": "VASP 6.6.1, with our DFT code for the band gap and the permittivities, our DFT code for the step to the valence-band top, and pydefect 0.10.1 for the correction", "known_error": "Seven anion vacancies' levels were 0.2 eV from measured ones on average. Any check of this hybrid's levels against measurement, here or in the notes, used r²SCAN's step from the supercell's highest filled level to the valence-band top. None was repeated with the hybrid's own step, which is used here. That step is calculated in our DFT code, and is taken to be the same in VASP."}, "notes": ["Those differ slightly, which adds to the error of any difference between the runs, and can by itself fail a check.", "Charges from +2 to 0 were calculated, in a supercell of 48 atoms whose images lie 10.9 Å apart. There, at one mean-value k-point, away from Γ, VASP relaxed eight defect structures with PBEsol, and then, with r²SCAN+rVV10, the best at each charge that the defect held. A relaxation stops, often at its first step in the second functional, once it is predicted to gain under 4 meV more in the first or 8 meV in the second, and that gain is counted. One that runs out of steps may have up to 50 meV left. The size correction (after Kumagai and Oba) uses a static permittivity of 9.0 to 10.1 by axis, from our DFT code's perturbation theory with r²SCAN. That functional gives this crystal a direct gap of only 0.52 eV, so the permittivity is a rough one, from a coarse k-mesh that avoids the points of high symmetry. Of two sites it is on the one that is lowest at a charge of +2, by 0.13 eV in PBEsol. Its other charges were started only there, and on another site its levels may differ.", "Only the nearest neighbours are listed, so longer bonds may be left out.", "The remaining notes are on the crystal's structure and ground state.", "r²SCAN+rVV10 puts Cu's and Ag's filled d levels too high, so such a compound's gap is typically 0.6 to 1.1 eV too narrow, and can close."], "caution": "Some of these results are doubtful; see the notes after them.", "structure": {"cell": {"a": 8.214, "b": 8.092, "c": 7.252, "beta": 124.16}, "sites": [["Ag", "4b", 0, 0.2295, 0], ["Cd", "2a", 0.4849, 0, 0.481], ["Sn", "2a", 0.9853, 0, 0.4856], ["Se", "2a", 0.3576, 0, 0.7452], ["S", "2a", 0.8603, 0, 0.7182], ["S", "4b", 0.3681, 0.261, 0.2417]], "relaxed_in": "r²SCAN+rVV10", "starting_structure": "a calculated one from the Open Quantum Materials Database"}, "values": {"host_band_gap_eV": 1.49, "stable_charges": [2, 0], "further_charges_may_be_stable": true, "transition_levels": [{"charges": "+2/0", "above_valence_band_eV": 0.46, "below_conduction_band_eV": 1.03}]}, "ground_state": {"method": "r²SCAN+rVV10", "program": "our DFT code", "energy_above_hull_meV_per_atom": 23, "magnetic_order": "none"}, "notes_on_the_results": {"notes": ["VASP then ran DD-RSH-CAM on four of the defect's structures and on the perfect cell, with the atoms held. Those are the states that were stable in r²SCAN or might become so, and the hybrid hasn't tested any other charge. The valence-band top is the perfect cell's highest level, moved by DD-RSH-CAM's own step from its k-point to the true top, and the gap of 1.5 eV is DD-RSH-CAM's by our DFT code. These values leave out spin–orbit coupling, which hardly changes the ground state's gap. The step from the perfect cell's highest filled level to the valence-band top is 0.23 eV, by two DD-RSH-CAM runs in our DFT code on r²SCAN+rVV10's structures: the perfect supercell at its one k-point, and the crystal's own cell on a k-mesh. Having only one k-point shifts that level, usually downwards through the exact exchange, and counting the step from it cancels that error. DD-RSH-CAM's share of exact exchange falls from 100% at short range to 14% at long range, which is the inverse of the crystal's electronic permittivity, and is half way between at 0.4 Å.", "As the Fermi level rises through the gap, the defect's charge seems to go from +2 to 0. (+2/0) lies 0.46 eV above the valence-band top and 1.03 eV below the conduction-band bottom. It takes more than one electron at once (negative U), and there the charge +1 lies 0.34 eV higher. No negative state was found to be stable in the gap.", "Counting from the valence-band top, the study from r²SCAN+rVV10's energies, in HSE06's gap of 1.1 eV, has (+2/0) at 0.21 eV. That puts (+2/0) 0.91 eV below HSE06's conduction-band bottom.", "At a charge of +2, one Sn atom nearby moves 1.2 Å away from the site, and then has 2 S at 2.39 Å and 1 Se at 2.51 Å. At a charge of 0, its nearest Sn (at first 2.43 Å away) moves about 0.6 Å inwards, its 2 nearest Ag (at first 2.52 Å away) move about 0.65 Å outwards, and its nearest Cd (at first 2.55 Å away) moves about 0.7 Å outwards.", "No run was made at a negative charge, since the search stops where PBEsol shows no level of the defect's own for more electrons, so such a state isn't ruled out.", "The study in r²SCAN has these doubts, which the hybrid hasn't tested. A separate search, for the crystal's doping limits, found this defect lower, with a formation energy at the valence-band top of 2.59 eV at a charge of −1, though perhaps on another site. So a stable charge or a level may be missing or wrong here."]}, "run_times": {"this_property": ["Our DFT code, r²SCAN DFPT permittivity and Born charges with their ground state (8 atoms, 180 k-points, further k-points of its own for the field's response): 99 s on 16 vCPUs (AMD EPYC).", "Our DFT code, RPA@r²SCAN dielectric matrix at one q-point with its ground state (8 atoms, 4 k-points, 832 empty bands, 150 eV screening cutoff): 18 s on 16 vCPUs (AMD EPYC).", "Our DFT code, DD-RSH-CAM single point (8 atoms, 75 k-points): 53 s on 16 vCPUs (AMD EPYC).", "Our DFT code, DD-RSH-CAM's screened stand-in single point with band energies (8 atoms, 75 k-points, bands at 1 k-point): 1.8 min on 16 vCPUs (AMD EPYC).", "Our DFT code, r²SCAN single point, 2 runs (8 atoms): 11 s (60 k-points) and 22 s (180 k-points) on 4 vCPUs (AMD EPYC).", "Our DFT code, r²SCAN single point with band energies (8 atoms, 128 k-points, bands at 172 k-points): 14 s on 16 vCPUs (AMD EPYC).", "Our DFT code, r²SCAN single point with band energies, 2 runs (8 atoms): 13 s (100 k-points, bands at 4 k-points) and 18 s (128 k-points, bands at 5 k-points) on 4 vCPUs (AMD EPYC).", "Our DFT code, HSE06 single point with band energies (8 atoms, 75 k-points, bands at 1 k-point): 82 s on 16 vCPUs (AMD EPYC).", "Our DFT code, r²SCAN DFPT permittivity and Born charges with their ground state (8 atoms, 45 k-points): 95 s on 16 vCPUs (AMD EPYC).", "Our DFT code, r²SCAN DFPT Γ-point phonons with their ground state (8 atoms, 45 k-points): 7.3 min on 16 vCPUs (AMD EPYC).", "pydefect, finite-size charge corrections, 14 runs: 2 to 3 s each on 4 vCPUs, summing to 33 s.", "Our DFT code, DD-RSH-CAM single point of the perfect supercell for the step to the valence-band top (48 atoms, 1 k-point): 15 s on 16 vCPUs (Intel Xeon).", "Our DFT code, DD-RSH-CAM single point with band edges for the step to the valence-band top (8 atoms, 125 k-points): 21 s on 16 vCPUs (Intel Xeon).", "Its runs, timed or not, include those on the perfect crystal, and the semilocal search for the defect's structures."]}}